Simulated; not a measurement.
{"formula": "Sr3AsP", "space_group": "C2/c", "property": "orbital make-up of the electronic states", "method": {"name": "r²SCAN+rVV10, with Löwdin's projections of the states", "program": "our DFT code", "known_error": "In our tests on 61 crystals, our DFT code and VASP agreed within 0.05 eV on a centre and 1 point on a share nine times in ten, but another choice of orbitals often changes a share by 10 to 60% of itself, and typically moves a centre by 0.1 eV, or by 0.3 for an early metal's d and 0.7 for a metal's p."}, "notes": ["Our DFT code projects the states on free atoms' orbitals, made orthogonal by Löwdin's method, and our own script averages over energy, so counts and shares are approximate.", "A shell's centre is the mean energy of the middle 80% of its filled states, over all its element's atoms, and its marks are the means around their 10% and 90% points. Its count includes its share of the bonds, so a formally empty shell has one too.", "Energies are from the valence-band top, and states are counted down to −17 eV. A shell may have gaps between its marks, so its centre is a mean and needn't be a level. Weight in a distant band can pull a mark far out, and the centre too.", "The shares of the highest filled and the lowest empty state are means over any states that are degenerate with them. Those within 0.3 eV can differ, since a flatter band nearby can outweigh that state.", "The empty d shell of Sr is projected on for the shares, and not for the counts.", "The d shell of Sr is wide enough to take in part of the neighbours' states, so its weight in the filled states can be too high.", "The remaining notes are on the crystal's structure and ground state.", "The gap in r²SCAN+rVV10 is typically 20 to 30% too narrow, by our tests."], "caution": "Some of these results are doubtful; see the notes after them.", "values": {"filled_shells": {"As 4s": {"electrons_per_atom": 1.8, "centre_eV": -8.92, "lower_mark_eV": -9.1, "upper_mark_eV": -8.8}, "As 4p": {"electrons_per_atom": 4.9, "centre_eV": -0.82, "lower_mark_eV": -1.7, "upper_mark_eV": -0.3}, "P 3p": {"electrons_per_atom": 4.9, "centre_eV": -0.86, "lower_mark_eV": -1.7, "upper_mark_eV": -0.3}}, "shares_within_0.3_eV_of_the_valence_band_top_percent": {"As 4p": 46, "P 3p": 31, "Sr 4d": 19, "the rest": 3}, "shares_within_0.3_eV_of_the_conduction_band_bottom_percent": {"Sr 4d": 34, "As 4s": 8, "P 3p": 5, "As 4p": 3, "the rest": 51}, "shares_of_the_highest_filled_state_percent": {"As 4p": 53, "P 3p": 29, "Sr 4d": 15, "the rest": 3}, "shares_of_the_lowest_empty_state_percent": {"Sr 4d": 27, "As 4s": 10, "P 3p": 2, "the rest": 61}}, "structure": {"cell": {"a": 15.73, "b": 11.02, "c": 7.953, "beta": 95.75}, "sites": [["Sr", "8f", 0.0847, 0.1326, 0.1087], ["Sr", "8f", 0.1183, 0.4644, 0.9579], ["Sr", "8f", 0.179, 0.1613, 0.6311], ["As", "4e", 0, 0.3564, 0.25], ["As", "4e", 0, 0.8964, 0.25], ["P", "8f", 0.2453, 0.4115, 0.7048]], "relaxed_in": "r²SCAN+rVV10", "starting_structure": "a calculated one from the Alexandria database"}, "ground_state": {"method": "r²SCAN+rVV10", "program": "our DFT code", "energy_above_hull_meV_per_atom": 100, "magnetic_order": "none"}, "notes_on_the_results": {"notes": ["The rest of the states lies in shells that aren't named, such as most elements' outer s, or in no orbital, as between the atoms. At the conduction-band bottom it is so large that the named shells are a poor description. Most metals' empty p shells aren't projected on, so their neighbours' counts and shares take in part of that weight.", "The remaining notes are on the crystal's structure and ground state.", "Another structure of this formula, one from Alexandria in space group P2_1/c, lies 70 meV per atom below the crystal."]}, "run_times": {"this_property": ["Our DFT code, r²SCAN+rVV10 single point with density of states, 2 runs (20 atoms, 36 k-points, 252-point k-mesh for the density of states): 45 to 87 s each on 16 vCPUs.", "Of these, the runs added for the analysis of the shells (methods run: r²SCAN+rVV10) used 23 vCPU-minutes.", "Of these, the runs added for the analysis of the band edges (methods run: r²SCAN+rVV10) used 12 vCPU-minutes.", "A calculation may also rest on runs that weren't added for it."]}}